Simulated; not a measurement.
{"formula": "Rb3ScO3", "space_group": "C2/m", "property": "relaxed structure and formation energy", "method": {"name": "r²SCAN", "program": "dft", "known_error": "On oxides and halides in our tests, it missed measured formation enthalpies by 0.07 eV per atom and volumes by 1% on average. Its competing phases and elements may have used any of our builds. Put on one zero, their energies agreed within 0.13 meV per atom in nine of ten, but about one magnetic run in fifty ended in another state."}, "notes": ["A learned potential took the relaxation's first steps, and DFT finished it. No distortion of lower symmetry was looked for, except any that an order of spins or orbitals brings, so the crystal may be unstable against one.", "The hull is built from a list of measured and predicted phases of these elements, in the same method. Most of those were relaxed by a learned potential and then loosely by DFT, which in a few left the potential's cell as it was.", "In our tests the cohesive energies of 22 transition metals missed by 0.4 eV per atom on average, and a compound carries its elements' errors in proportion.", "A label such as Rb1 counts that element's sites, in the structure's order.", "The formation energy is relative to bcc Rb, hcp Sc (ferromagnetic in r²SCAN, unlike the real metal; the moments lower that metal by about 40 meV per Sc atom) and O₂ molecules.", "The gap in r²SCAN is typically 20 to 30% too narrow, by our tests."], "structure": {"cell": {"a": 7.516, "b": 11.826, "c": 6.997, "beta": 101.23}, "sites": [["Rb", "4g", 0, 0.1988, 0], ["Rb", "4h", 0, 0.262, 0.5], ["Rb", "4i", 0.3649, 0, 0.1449], ["Sc", "4i", 0.1703, 0, 0.6474], ["O", "4i", 0.0989, 0, 0.3497], ["O", "8j", 0.2054, 0.3651, 0.2336]], "relaxed_in": "r²SCAN", "before_relaxation": {"source": "a calculated one from the Open Quantum Materials Database", "space_group": "C2/m", "cell": {"a": 7.489, "b": 11.835, "c": 7.035, "beta": 101.23}, "sites": [["Rb", "4g", 0, 0.2002, 0], ["Rb", "4h", 0, 0.2625, 0.5], ["Rb", "4i", 0.3648, 0, 0.1462], ["Sc", "4i", 0.17, 0, 0.6488], ["O", "4i", 0.1018, 0, 0.3517], ["O", "8j", 0.2051, 0.3642, 0.2323]]}}, "values": {"formation_energy_eV_per_atom": -2.185, "energy_above_hull_meV_per_atom": 5, "cohesive_energy_eV_per_atom": 4.3, "band_gap_eV": 3.13, "gap_is_direct": true, "least_direct_gap_eV": 3.13, "density_g_per_cm3": 3.8, "volume_Å3_per_atom": 21.79, "magnetic_order": "none", "dimensions_of_bonding": 3, "is_polar": false, "nearest_neighbours_Å": {"Sc–O": 1.95, "Rb–O": 2.68}, "neighbours": {"Rb1": "6 O (2 at 2.82, 2 at 3.09 and 2 at 3.37 Å)", "Rb2": "6 O (2 at 2.91, 2 at 3.00 and 2 at 3.40 Å)", "Rb3": "5 O (1 at 2.68, 2 at 2.98 and 2 at 3.05 Å)", "Sc": "4 O (2 at 1.95, 1 at 2.03 and 1 at 2.05 Å) [ScO₄, with angles of 87, 110, 113 and 116°]", "O1": "2 Sc at 2.03 and 2.05 Å (93° apart) and 5 Rb (1 at 2.68, 2 at 3.37 and 2 at 3.40 Å)", "O2": "1 Sc at 1.95 Å and 6 Rb at 2.82 to 3.09 Å"}, "shortest_distances_of_other_pairs_Å": {"Sc–Sc": 2.96, "Rb–Rb": 3.14, "Rb–Sc": 3.43}, "lowest_mixture_of_other_formulas": [{"formula": "Rb5ScO4", "space_group": "Pbca", "share_of_atoms": 0.714, "formation_energy_eV_per_atom": -1.875, "structure_is_by_analogy": true}, {"formula": "RbScO2", "space_group": "P6_3/mmc", "share_of_atoms": 0.286, "formation_energy_eV_per_atom": -2.935, "structure_is_from": "the Materials Project"}], "energy_above_that_mixture_meV_per_atom": -7}, "notes_on_the_results": {"notes": ["Through its 4 O, Sc shares an edge with 1 Sc. That count leaves out Rb.", "The crystal lies 5 meV per atom above another structure of this formula, one built by analogy in space group P2_1/c. That structure has a formation energy of −2.190 eV per atom and 21.8 Å³ per atom, and is listed with 28 atoms in its primitive cell. On its own mesh of k-points, that structure's gap is 3.2 eV in r²SCAN.", "The relaxed crystal is itself among the listed phases, one built by analogy.", "No moments survive from a start with parallel spins.", "The band gap is direct, at Γ."]}, "run_times": {"relaxation_and_ground_state": ["The learned potential PET-MAD, first guess at the structure, which DFT may not use (14 atoms): 16 s on 4 vCPUs (AMD EPYC).", "r²SCAN single point, 2 runs (14 atoms): 11 s (30 k-points, spin-polarised) and 14 s (128 k-points) on 4 vCPUs (AMD EPYC).", "r²SCAN relaxation (14 atoms, 30 k-points, 5 steps): 10 s on 16 vCPUs (AMD EPYC).", "r²SCAN single point with band energies (14 atoms, 30 k-points, bands at 83 k-points): 25 s on 16 vCPUs (Intel Xeon).", "r²SCAN single point with band energies (14 atoms, 30 k-points, bands at 5 k-points): 7 s on 4 vCPUs (AMD EPYC).", "Together these used 13 vCPU-minutes."]}}